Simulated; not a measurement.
{"formula": "Cu4ZnGe", "space_group": "Cmcm", "property": "orbital make-up of the electronic states", "method": {"name": "r²SCAN, with Löwdin's projections of the states", "program": "our DFT code", "known_error": "In our tests on 61 crystals, our DFT code and VASP agreed within 0.05 eV on a centre and 1 point on a share nine times in ten, but another choice of orbitals often changes a share by 10 to 60% of itself, and typically moves a centre by 0.1 eV, or by 0.3 for an early metal's d and 0.7 for a metal's p."}, "notes": ["Our DFT code projects the states on free atoms' orbitals, made orthogonal by Löwdin's method, and our own script averages over energy, so counts and shares are approximate.", "A shell's centre is the mean energy of the middle 80% of its filled states, over all its element's atoms, and its marks are the means around their 10% and 90% points. Its count includes its share of the bonds, so a formally empty shell has one too.", "In our tests against measurement (in arXiv:1505.05245 and arXiv:2007.11150), r²SCAN put the d states of Zn and Cd 1.6 to 3.2 eV too high.", "Energies are from the Fermi level, and states are counted down to −12 eV, or −17 for Zn 3d, Ge 4s and Ge 4p. A shell may have gaps between its marks, so its centre is a mean and needn't be a level. Weight in a distant band can pull a mark far out, and the centre too.", "Densities of states are of both spins, and are converged to about 5%, except beside narrow peaks and in dips. Those at the Fermi level are averaged over about 0.1 eV, so beside a steep edge they take in its tail."], "caution": "Some of these results are doubtful; see the notes after them.", "structure": {"cell": {"a": 3.697, "b": 17.212, "c": 4.993}, "sites": [["Cu", "4a", 0, 0, 0], ["Cu", "4c", 0, 0.4246, 0.25], ["Cu", "8f", 0, 0.1492, 0.5037], ["Zn", "4c", 0, 0.2733, 0.25], ["Ge", "4c", 0, 0.5818, 0.25]], "relaxed_in": "r²SCAN", "starting_structure": "a calculated one from the Alexandria database"}, "values": {"filled_shells": {"Cu 3d": {"electrons_per_atom": 9.8, "centre_eV": -3.38, "lower_mark_eV": -4.8, "upper_mark_eV": -2.3}, "Zn 3d": {"electrons_per_atom": 10.0, "centre_eV": -7.35, "lower_mark_eV": -7.6, "upper_mark_eV": -6.9}, "Ge 4s": {"electrons_per_atom": 1.6, "centre_eV": -8.97, "lower_mark_eV": -11.4, "upper_mark_eV": -1.9}, "Ge 4p": {"electrons_per_atom": 3.4, "centre_eV": -4.12, "lower_mark_eV": -7.3, "upper_mark_eV": -0.6}}, "states_at_the_fermi_level_per_eV_per_atom": 0.35, "mean_states_per_eV_per_atom_in_ranges_from_the_fermi_level": {"−1.5 to 0 eV": 0.36, "−0.3 to 0 eV": 0.3, "0 to 0.3 eV": 0.31, "0 to 1.5 eV": 0.27}, "shares_at_the_fermi_level_percent": {"Ge 4p": 30, "Cu 3d": 21, "Ge 4s": 3, "the rest": 45}, "states_at_the_fermi_level_per_eV_per_atom_of_its_element": {"Cu 3d": 0.11, "Zn 3d": 0.008, "Ge 4s": 0.06, "Ge 4p": 0.63}}, "ground_state": {"method": "r²SCAN", "program": "our DFT code", "energy_above_hull_meV_per_atom": 102, "magnetic_order": "none"}, "notes_on_the_results": {"notes": ["Within 1.5 eV of the Fermi level the density of states, per eV and atom and averaged over about 0.1 eV, is highest (0.41) at −1.00 eV. Within 1.5 eV of the Fermi level it is lowest (0.22) at the upper end of that range.", "The rest of the states lies in shells that aren't named, such as most elements' outer s, or in no orbital, as between the atoms. At the Fermi level it is so large that the named shells are a poor description. Most metals' empty p shells aren't projected on, so their neighbours' counts and shares take in part of that weight."]}, "run_times": {"this_property": ["Our DFT code, r²SCAN single point with density of states (12 atoms, 700 k-points, 4,212-point k-mesh for the density of states): 74 s on 16 vCPUs (Intel Xeon)."]}}